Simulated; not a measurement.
{"formula": "Li2EuGeS4", "space_group": "I-42m", "property": "the gap and the moments in a hybrid functional", "method": {"name": "a hybrid functional, starting from the crystal as relaxed in r²SCAN", "program": "our DFT code", "settings": {"hybrid": "B3LYP"}, "run_in": "B3LYP", "as_run": ["Our DFT code calculated the crystal as relaxed in r²SCAN, with no atom moved and in its magnetic order, in B3LYP, which has 20% exact exchange at every range, with parameters fitted to molecules."], "in_general": "Bands and any moments are made self-consistent in the hybrid from the ground state's magnetic order, with atoms held and without spin–orbit coupling. The less a crystal screens, the more exact exchange it needs. In our tests against 125 nonmagnetic solids' measured gaps, HSE06 was mostly nearer where PBE0 gave under 5 eV, which averaged 0.5 too wide. PBE0 was nearer above. Beyond 6.5 eV both fell short. Our DFT code gives the levels and the moments, and our own scripts find the band edges among them.", "caveats": ["With divalent europium a hybrid's gap can depend on the code. In HSE06, on the same structures of 18 such crystals, VASP's gap was 6 to about 75% narrower than that of our DFT code, with a median of 13%. The difference was mostly about 0.2 eV, so it matters most in narrow gaps. Our DFT code is probably nearer to HSE06's own result, since its all-electron and PAW gaps agreed within 3% in three such crystals, though no independent code has confirmed that."]}, "notes": ["Our DFT code calculated the crystal as relaxed in r²SCAN, with no atom moved and in its magnetic order, in B3LYP, which has 20% exact exchange at every range, with parameters fitted to molecules."], "values": {"band_gap_by_B3LYP_in_eV": 2.28}, "structure": {"cell": {"a": 6.539, "c": 7.691}, "sites": [["Li", "4d", 0, 0.5, 0.25], ["Eu", "2a", 0, 0, 0], ["Ge", "2b", 0, 0, 0.5], ["S", "8i", 0.1973, 0.1973, 0.336]], "relaxed_in": "r²SCAN", "starting_structure": "a measured one from the Crystallography Open Database"}, "notes_on_the_results": {"notes": ["Band gap (B3LYP): 2.28 eV, indirect. The least direct gap is 2.34 eV. That is in the zone of the magnetic cell, which is twice as large as the crystal's primitive cell and folds its bands. r²SCAN's own gap is 0.36 eV, and its least direct gap is 0.39 eV. With divalent europium this gap depends on the code: VASP's is usually narrower than our DFT code's.", "Moments in B3LYP: Eu 6.91 (6.87 before) μB, with a net moment of 0.00 μB per formula unit."]}, "run_times": {"this_calculation": ["Our DFT code, B3LYP single point (16 atoms, 32 k-points, spin-polarised): 22 s on 16 vCPUs (AMD EPYC)."]}}